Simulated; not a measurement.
{"formula": "Y3AgAu2Zn2In", "space_group": "Amm2", "property": "Mössbauer parameters", "of": {"nucleus": "197Au"}, "method": {"name": "r²SCAN", "program": "dft", "known_error": "Those of linear gold(I) were 11 to 38% too small, and those of square-planar gold(III) up to 1.9 mm/s off, most of all where the measured one is near zero."}, "notes": ["Spin–orbit coupling is left out, which can move the gradients at and beside Au and In. In our tests it moved some heavy elements' by next to nothing, and Bi's in Bi₂Se₃ by over half.", "The line was fitted to shifts from −1.47 to +2.45 mm/s, so one outside that range may be further off."], "values": {"sites": {"Au": {"isomer_shift_mm_per_s": null, "quadrupole_splitting_mm_per_s": 2.96, "Vzz_1e21_V_per_m2": 27.7, "asymmetry": 0.22, "Vzz_axis": "along a"}}}, "structure": {"cell": {"a": 3.846, "b": 13.106, "c": 7.634}, "sites": [["Y", "2a", 0, 0, 0], ["Y", "4d", 0, 0.2085, 0.393], ["Ag", "2a", 0, 0, 0.6137], ["Au", "4e", 0.5, 0.1683, 0.0951], ["Zn", "4e", 0.5, 0.1312, 0.726], ["In", "2b", 0.5, 0, 0.3466]], "relaxed_in": "r²SCAN", "starting_structure": "a calculated one from the Open Quantum Materials Database"}, "ground_state": {"method": "r²SCAN", "program": "dft", "energy_above_hull_meV_per_atom": 7, "magnetic_order": "none"}, "notes_on_the_results": {"notes": ["The parameters are for atoms at rest. Velocities are for the γ ray of 77.3 keV. The splitting has the sign of eQVzz, for the ground level's tabulated quadrupole moment Q of +547 mb (Stone, IAEA, INDC(NDS)-0833, 2021).", "At Au the isomer shift comes out as +6.20 mm/s.", "By Löwdin's projections in the DFT code, Au's d orbitals hold 9.57 electrons, and dxy + dx²−y² − (dxz + dyz)/2 − dz² is 0.00, with z along the axis of Vzz. These counts move charge from anions to cations, so they compare only between sites with like neighbours, and to about 0.03 electron. A positive imbalance makes Vzz more positive, but uneven p orbitals, which aren't counted, often outweigh it.", "The isomer shift is against a source in Pt, from the density at the nucleus by a straight line that is fitted to the measured shifts of 12 sites. It misses those by nearly a fifth of their range, so the shift isn't given as a value."]}, "run_times": {"this_property": ["r²SCAN single point with electric field gradients (9 atoms, 2,048 k-points): 6.4 min on 4 vCPUs (Intel Xeon).", "r²SCAN single point with electric field gradients on a coarser k-mesh as a check (9 atoms, 1,056 k-points): 78 s on 4 vCPUs (Intel Xeon).", "r²SCAN single point (9 atoms, 480 k-points): 55 s on 4 vCPUs (AMD EPYC).", "Together these used 34 vCPU-minutes."]}}